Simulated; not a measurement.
{"formula": "K2FeMo2O8·2H2O", "space_group": "P-1", "property": "relaxed structure and formation energy", "method": {"name": "r²SCAN+U (U = 2.5 eV on Fe and 2.7 eV on Mo)", "program": "dft", "known_error": "On oxides and halides with a U in our tests, it missed measured formation enthalpies by 0.03 eV per atom and volumes by 1% on average. Its competing phases and elements may have used any of our builds. Put on one zero, their energies agreed within 0.13 meV per atom in nine of ten, but about one magnetic run in fifty ended in another state."}, "notes": ["The hull is built from a list of measured and predicted phases of these elements, in the same method. Most of those were relaxed by a learned potential and then loosely by DFT, which in a few left the potential's cell as it was.", "The energies of the metals with a U, and of O₂, F₂ and Cl₂, each have a shift that is fitted to measured formation enthalpies.", "The formation energy leaves out zero-point energy, which matters with so much hydrogen.", "A label such as O1 counts that element's sites, in the structure's order.", "The formation energy is relative to bcc K, Fe's fitted energy, Mo's fitted energy, O₂'s fitted energy and H₂ molecules.", "Our list of phases has no other structure of this formula, so none was compared.", "In our tests on oxides, the gap in r²SCAN with a U missed measured ones by 0.5 eV on average, and was about as often too wide as too narrow.", "r²SCAN+U can choose the wrong magnetic order, or give one to a crystal that really has none."], "caution": "Some of these results are doubtful; see the notes after them.", "values": {"formation_energy_eV_per_atom": -1.761, "energy_above_hull_meV_per_atom": 0, "band_gap_eV": 2.54, "gap_is_direct": false, "least_direct_gap_eV": 2.55, "density_g_per_cm3": 3.21, "volume_Å3_per_atom": 13.36, "magnetic_order": "ferromagnetic", "kind_of_order_is_decided_in_this_method": false, "net_moment_μB_per_formula_unit": 4.0, "dimensions_of_bonding": 3, "is_polar": false, "nearest_neighbours_Å": {"O–H": 0.97, "Mo–O": 1.75, "Fe–O": 2.08, "K–O": 2.72}, "neighbours": {"K": "10 O (7 at 2.72 to 2.98 and 3 at 3.56 to 3.66 Å) and 1 Mo at 3.57 Å [3 more O at 4.23 to 4.34 Å]", "Fe": "6 O (2 at 2.08, 2 at 2.15 and 2 at 2.19 Å) [FeO₆ octahedron]", "Mo": "4 O (2 at 1.75, 1 at 1.78 and 1 at 1.80 Å) [MoO₄ tetrahedron]", "O1": "2 H at 0.97 and 0.99 Å (103° apart), 1 Fe at 2.19 Å and 1 K at 2.74 Å", "O2": "1 Mo at 1.80 Å, 1 Fe at 2.08 Å (Mo–O–Fe 127°) and 2 K at 2.81 and 2.87 Å", "O3": "1 H at 1.68 Å (bonded to another atom), 1 Mo at 1.75 Å and 2 K at 2.98 and 3.56 Å", "O4": "1 Mo at 1.78 Å, 1 Fe at 2.15 Å (Mo–O–Fe 138°) and 1 K at 2.83 Å", "O5": "1 Mo at 1.75 Å and 2 K at 2.72 and 2.74 Å", "H1": "1 O at 0.97 Å, facing 1 O at 1.91 Å (O–H···O 149°)", "H2": "1 O at 0.99 Å, facing 1 O at 1.68 Å (O–H···O 172°)"}, "shortest_distances_of_other_pairs_Å": {"Fe–Mo": 3.47, "K–Fe": 3.85}, "lowest_mixture_of_other_formulas": [{"formula": "K2Mo2O7", "space_group": "P-1", "share_of_atoms": 0.289, "formation_energy_eV_per_atom": -2.135, "structure_is_from": "the Materials Project"}, {"formula": "H2O", "space_group": "Cmc2_1", "share_of_atoms": 0.237, "formation_energy_eV_per_atom": -1.094, "structure_is_from": "the Materials Project"}, {"formula": "FeO(OH)", "space_group": "Pnma", "share_of_atoms": 0.21, "formation_energy_eV_per_atom": -1.488, "structure_is_from": "the Materials Project"}, {"formula": "K2MoO4", "space_group": "C2/m", "share_of_atoms": 0.184, "formation_energy_eV_per_atom": -2.199, "structure_is_from": "the Materials Project"}, {"formula": "MoO2", "space_group": "P4_2/mnm", "share_of_atoms": 0.079, "formation_energy_eV_per_atom": -2.052, "structure_is_from": "the Materials Project"}], "energy_above_that_mixture_meV_per_atom": -3}, "structure": {"cell": {"a": 5.921, "b": 6.44, "c": 7.634, "alpha": 111.48, "beta": 97.59, "gamma": 104.63}, "sites": [["K", "2i", 0.2861, 0.6798, 0.257], ["Fe", "1a", 0, 0, 0], ["Mo", "2i", 0.3561, 0.6955, 0.7625], ["O", "2i", 0.0379, -0.0088, 0.2856], ["O", "2i", 0.1326, 0.7187, 0.9009], ["O", "2i", 0.2755, 0.4054, 0.5854], ["O", "2i", 0.3605, 0.2404, 0.082], ["O", "2i", 0.3758, 0.8923, 0.6515], ["H", "2i", 0.1222, 0.024, 0.6911], ["H", "2i", 0.1391, 0.143, 0.3935]], "relaxed_in": "r²SCAN+U (U = 2.5 eV on Fe and 2.7 eV on Mo)", "before_relaxation": {"source": "a calculated one from the Open Quantum Materials Database", "space_group": "P-1", "cell": {"a": 5.747, "b": 6.374, "c": 7.311, "alpha": 108.89, "beta": 96.73, "gamma": 105.81}, "sites": [["K", "2i", 0.2931, 0.6828, 0.2565], ["Fe", "1a", 0, 0, 0], ["Mo", "2i", 0.3531, 0.6891, 0.7683], ["O", "2i", 0.0456, 0.0011, 0.298], ["O", "2i", 0.1127, 0.7054, 0.9053], ["O", "2i", 0.2786, 0.4002, 0.5911], ["O", "2i", 0.3619, 0.2429, 0.0603], ["O", "2i", 0.3781, 0.8912, 0.6468], ["H", "2i", 0.1191, 0.0018, 0.6731], ["H", "2i", 0.1585, 0.1514, 0.405]]}}, "notes_on_the_results": {"notes": ["DFT reaches this structure both by itself and after a learned potential has taken the relaxation's first steps. No distortion of lower symmetry was looked for, except any that an order of spins or orbitals brings, so the crystal may be unstable against one.", "Another state ties with parallel spins, which are shown by convention.", "The lowest orders that were compared lie within 1 meV per magnetic atom of each other, so in this method the crystal would order only below about 10 K, if at all, unless other pairs of spins couple more strongly.", "Through its 6 O, Fe shares corners with 4 Mo. Through its 4 O, Mo shares corners with 2 Fe. That count leaves out K.", "The magnetic order is undecided, since the lowest states are too close to rank with confidence.", "Occupations of the d shells' natural orbitals, out of 1 for each spin, with U = 2.5 eV on Fe and 2.7 eV on Mo: Fe, majority 1.00 × 3, 0.99, 0.98 and minority 0.98, 0.12, 0.08, 0.03 × 2; Mo, majority 0.41 × 2, 0.40 × 3 and minority 0.41, 0.40 × 3, 0.38.", "The electrons with a U may settle in several states, and this is the lowest that a search found in this cell.", "The band gap is indirect, from the zone-boundary point k = (0.5, 0, −0.5) to the zone-boundary point k = (0.5, −0.5, 0). Both edges of the gap belong to the minority spin. The least direct gap within one spin lies at the zone-boundary point k = (0.5, −0.5, 0). Here k is in the reciprocal axes of the conventional cell."]}, "run_times": {"relaxation_and_ground_state": ["The learned potential PET-OMat, first guess at the structure, which DFT may not use (19 atoms): 11 s on 4 vCPUs (AMD EPYC).", "r²SCAN+U single point, 22 runs (spin-polarised): from 6 s (19 atoms, 36 k-points, light settings) to 83 s (38 atoms, 96 k-points) on 16 vCPUs, summing to 7.7 min.", "r²SCAN+U single point, 3 runs (19 atoms, light settings): from 11 s to 21 s (both of those: 24 k-points, spin-polarised) on 4 vCPUs, summing to 45 s.", "r²SCAN+U search for the lowest filling of the orbitals, 3 runs (19 atoms, 12 k-points, spin-polarised, light settings): 12 s to 5.2 min each on 4 vCPUs, summing to 9.8 min.", "r²SCAN+U relaxation, 2 runs (19 atoms, spin-polarised, 7 steps): 14 s (36 k-points) and 30 s (45 k-points) on 16 vCPUs.", "r²SCAN+U single point with band energies, 3 runs (19 atoms, 192 k-points, spin-polarised): from 21 s (bands at 15 k-points) to 59 s (bands at 154 k-points) on 16 vCPUs, summing to 2.0 min.", "Together these used 3.5 vCPU-hours."]}}